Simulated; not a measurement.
{"formula": "Rb2TiOs3O12", "space_group": "C2", "property": "band gap", "method": {"name": "HSE06, without phonons or spin–orbit coupling", "program": "dft", "known_error": "In our one test on a magnet of a 4d or 5d metal HSE06's gap was about 2 eV wider than the measured one, and in 44 magnetic insulators of 3d metals it missed by 0.7 eV on average."}, "notes": ["HSE06 with spin–orbit coupling isn't set up here for magnets.", "Spin–orbit coupling, which is left out, may change this gap.", "An atomic sphere holds only a third to three quarters of a 4d or 5d ion's spin.", "Coordinates of k are in the reciprocal axes of the conventional cell.", "The remaining notes are on the crystal's structure and ground state.", "The magnetic orders were compared without spin–orbit coupling, which is strong on Os, and can change which is lowest.", "r²SCAN can choose the wrong magnetic order, or give one to a crystal that really has none."], "caution": "Some of these results are doubtful; see the notes after them.", "structure": {"cell": {"a": 12.402, "b": 7.166, "c": 12.416, "beta": 109.02}, "sites": [["Rb", "4c", 0.1857, 0, 0.062], ["Rb", "4c", 0.1875, 0.5151, 0.5677], ["Ti", "4c", 0.2446, 0.9948, 0.7385], ["Os", "2a", 0, 0.4969, 0], ["Os", "2b", 0, 0.0028, 0.5], ["Os", "4c", 0.0003, 0.7537, 0.2497], ["Os", "4c", 0.0047, 0.253, 0.7514], ["O", "4c", 0.0222, 0.8023, 0.405], ["O", "4c", 0.0243, 0.1877, 0.4039], ["O", "4c", 0.0314, 0.0054, 0.2173], ["O", "4c", 0.0311, 0.4996, 0.7161], ["O", "4c", 0.0317, 0.3005, 0.9134], ["O", "4c", 0.0352, 0.6883, 0.9049], ["O", "4c", 0.1456, 0.5157, 0.0892], ["O", "4c", 0.1501, 0.3121, 0.276], ["O", "4c", 0.1528, 0.698, 0.2764], ["O", "4c", 0.1573, 0.1921, 0.7893], ["O", "4c", 0.1578, 0.8157, 0.7857], ["O", "4c", 0.1616, 0, 0.5866]], "relaxed_in": "r²SCAN", "starting_structure": "a calculated one from the Alexandria database"}, "values": {"band_gap_eV": 0.87, "gap_type": "direct", "valence_top_at": "zone-boundary point k = (0, 0, 0.5)", "conduction_bottom_at": "zone-boundary point k = (0, 0, 0.5)", "least_direct_gap_eV": 0.87, "band_gap_with_spin_orbit_eV": null, "sizes_of_the_largest_moments_within_atomic_spheres_μB": {"Os": 1.13, "O": 0.15}}, "ground_state": {"method": "r²SCAN", "program": "dft", "energy_above_hull_meV_per_atom": 29, "band_gap_eV": 0.11, "band_gap_with_spin_orbit_eV": 0.0, "magnetic_order": "ferrimagnetic"}, "notes_on_the_results": {"notes": ["Both edges belong to the majority spin.", "HSE06 can hold up moments and open a false gap in a compound of a 4d or 5d metal that is really a metal, as many ruthenates and molybdates are.", "The remaining notes are on the crystal's structure and ground state.", "The crystal's relaxation began in space group R-3m with 18 atoms in the primitive cell, and didn't keep that symmetry.", "Against the structure on which the magnetic orders were first compared, the lowest one's relaxation shifts atoms by up to 0.15 Å."]}, "run_times": {"this_property": ["HSE06 single point with band energies, 3 runs (36 atoms, 15 k-points, spin-polarised): from 4.0 min (bands at 5 k-points) to 4.3 min (bands at 9 k-points) on 16 vCPUs (Intel Xeon), summing to 12 min.", "PBEsol+U single point, 7 runs (36 atoms, 4 k-points, spin-polarised): 19 to 32 s each on 4 vCPUs (Intel Xeon), summing to 3.1 min.", "PBEsol+U search for the lowest filling of the orbitals (36 atoms, 4 k-points, spin-polarised, light settings): 5.4 min on 4 vCPUs (Intel Xeon).", "Together these used 3.9 vCPU-hours."]}}